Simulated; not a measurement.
{"formula": "NiTiTe2", "space_group": "Pmna", "property": "relaxed structure and formation energy", "method": {"name": "r²SCAN+rVV10", "program": "dft", "known_error": "On layered crystals in our tests, it missed measured formation enthalpies by 0.08 eV per atom and volumes by 1.9% on average. Its competing phases and elements may have used any of our builds. Put on one zero, their energies agreed within 0.13 meV per atom in nine of ten, but about one magnetic run in fifty ended in another state."}, "notes": ["A learned potential took the relaxation's first steps, and DFT finished it. No distortion of lower symmetry was looked for, except any that an order of spins or orbitals brings, so the crystal may be unstable against one.", "The values with spin–orbit coupling rest on a further run, with no atom moved. All the others leave it out.", "The hull is built from a list of measured and predicted phases of these elements, in the same method. Most of those were relaxed by a learned potential and then loosely by DFT, which in a few left the potential's cell as it was.", "In our tests the cohesive energies of 22 transition metals missed by 0.4 eV per atom on average, and a compound carries its elements' errors in proportion.", "The states at the Fermi level are averaged over about 0.1 eV.", "A label such as Te1 counts that element's sites, in the structure's order.", "Our list of phases has no other structure of this formula, so none was compared."], "values": {"formation_energy_eV_per_atom": -0.672, "energy_above_hull_meV_per_atom": 0, "cohesive_energy_eV_per_atom": 4.38, "band_gap_eV": 0.0, "states_at_fermi_level_per_eV_per_atom": 0.23, "unenhanced_sommerfeld_coefficient_mJ_per_K2_per_mol_of_atoms": 0.55, "density_g_per_cm3": 6.62, "volume_Å3_per_atom": 22.7, "magnetic_order": "none", "formation_energy_with_spin_orbit_eV_per_atom": -0.665, "band_gap_with_spin_orbit_eV": 0.0, "states_at_fermi_level_with_spin_orbit_per_eV_per_atom": 0.23, "dimensions_of_bonding": 2, "is_polar": false, "nearest_neighbours_Å": {"Ni–Ni": 2.47, "Ni–Te": 2.52, "Ni–Ti": 2.55}, "neighbours": {"Ni": "1 Ni at 2.47 Å, 4 Te (2 at 2.52, 1 at 2.53 and 1 at 2.58 Å) and 4 Ti (2 at 2.55 and 2 at 2.98 Å) [NiTe₄ tetrahedron, angles 97 to 122°]", "Ti": "4 Ni (2 at 2.55 and 2 at 2.98 Å), 6 Te (2 at 2.78, 2 at 2.80 and 2 at 3.16 Å) and 3 Ti (2 at 3.23 and 1 at 3.37 Å)", "Te1": "2 Ni at 2.52 Å (112° apart) and 2 Ti at 2.80 Å", "Te2": "2 Ni at 2.53 and 2.58 Å and 4 Ti (2 at 2.78 and 2 at 3.16 Å)"}, "lowest_mixture_of_other_formulas": [{"formula": "TiTe2", "space_group": "P-3m1", "share_of_atoms": 0.429, "formation_energy_eV_per_atom": -0.83, "structure_is_from": "the Materials Project"}, {"formula": "Ni2TiTe3", "space_group": "P2_1/m", "share_of_atoms": 0.429, "formation_energy_eV_per_atom": -0.513, "structure_is_from": "Alexandria"}, {"formula": "TiNi3", "space_group": "P6_3/mmc", "share_of_atoms": 0.143, "formation_energy_eV_per_atom": -0.47, "structure_is_from": "the Materials Project"}], "energy_above_that_mixture_meV_per_atom": -29}, "structure": {"cell": {"a": 7.829, "b": 7.278, "c": 6.374}, "sites": [["Ni", "4h", 0, 0.119, 0.1386], ["Ti", "4e", 0.2849, 0, 0], ["Te", "4g", 0.25, 0.3134, 0.25], ["Te", "4h", 0, 0.2134, 0.7477]], "relaxed_in": "r²SCAN+rVV10", "before_relaxation": {"source": "a calculated one from the Open Quantum Materials Database", "space_group": "Pmna", "cell": {"a": 7.871, "b": 7.608, "c": 6.396}, "sites": [["Ni", "4h", 0, 0.1125, 0.142], ["Ti", "4e", 0.2868, 0, 0], ["Te", "4g", 0.25, 0.301, 0.25], ["Te", "4h", 0, 0.2078, 0.7479]]}}, "notes_on_the_results": {"notes": ["Through its 4 Te, Ni shares faces with 2 Ti, edges with 1 Ni and 2 Ti, and corners with 2 Ni (Ni–Te–Ni 112°) and 2 Ti. Through its 6 Te, Ti shares faces with 2 Ni and 2 Ti, edges with 2 Ni and 2 Ti, and corners with 2 Ni and 4 Ti (Ti–Te–Ti 116°).", "The strongest bonds, judged by their lengths, form layers, and the shortest contact between those is Te–Te at 3.96 Å.", "The formation energy is relative to ferromagnetic fcc Ni, ω-Ti (lower in r²SCAN+rVV10 than its usual form) and trigonal Te.", "No lower state came from starting with parallel or opposed spins. The first, coarse run had moments, which died in the relaxation.", "It has no gap, as the valence and conduction bands overlap, by at least 0.43 eV.", "With spin–orbit coupling it has no gap, as the valence and conduction bands overlap by at least 0.30 eV. Without it there is none, as they overlap by at least 0.43 eV. The two overlaps come from different k-points, so a change in them needn't all be the coupling's."]}, "run_times": {"relaxation_and_ground_state": ["The learned potential PET-OMat, first guess at the structure, which DFT may not use (16 atoms): 15 s on 4 vCPUs (AMD EPYC).", "r²SCAN+rVV10 single point (16 atoms, 36 k-points, spin-polarised): 3 s on one H100 GPU.", "r²SCAN+rVV10 single point, 15 runs (light settings): from 19 s (16 atoms, 96 k-points) to 2.7 min (32 atoms, 4×4×4 k-mesh, spin-polarised) on 4 vCPUs, summing to 18 min.", "r²SCAN+rVV10 relaxation (16 atoms, 120 k-points, spin-polarised, 7 steps): 5 s on one H100 GPU.", "r²SCAN+rVV10 relaxation (16 atoms, 120 k-points, spin-polarised, 7 steps): 46 s on 16 vCPUs (Intel Xeon).", "r²SCAN+rVV10 relaxation (16 atoms, 240 k-points, 5 steps): 83 s on 4 vCPUs (Intel Xeon 6975P-C).", "r²SCAN+rVV10 single point with band energies, 3 runs (16 atoms, 120 k-points): from 30 s (bands at 27 k-points) to 90 s (bands at 138 k-points) on 4 vCPUs, summing to 2.8 min.", "r²SCAN+rVV10 single point with band energies (16 atoms, 120 k-points, bands at 374 k-points): 68 s on 16 vCPUs (AMD EPYC).", "r²SCAN+rVV10 single point with density of states (16 atoms, 54 k-points, 432-point k-mesh for the density of states): 93 s on 4 vCPUs (AMD EPYC 7R43).", "r²SCAN+rVV10+SOC single point with density of states (16 atoms, 54 k-points, 432-point k-mesh for the density of states): 60 s on 16 vCPUs (AMD EPYC).", "r²SCAN+rVV10+SOC single point with band energies (16 atoms, 54 k-points, bands at 16 k-points): 88 s on 4 vCPUs (Intel Xeon 6975P-C).", "Together these used 2.5 vCPU-hours and 8 s of an H100."]}}